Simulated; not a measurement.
{"material": "amorphous Sc₀.₇Al₀.₃O₁.₅ on SiGe₃", "family": "amorphous insulators on silicon, germanium and other cubic channels", "design": {"channel": "SiGe3", "host": "Sc", "guest": "Al", "share": 0.3, "nitrogen": 0}, "what": "one periodic stack of amorphous Sc₀.₇Al₀.₃O₁.₅ and SiGe₃(001), with two interfaces", "formula": "Al16Sc38Ge64O97Si24", "method": "A stack is periodic, with two abrupt interfaces on SiGe₃(001), and has no native oxide, interlayer, hydrogen or fixed charge. The insulator has just enough extra anions to take the electrons of the faces' cut bonds. The channel is an unstrained, ordered cell of eight atoms, and not a random alloy. The insulator was melted and quenched between the faces by the learned potential PET-MAD, with every mass set to 25 u, under restraints that keep the channel whole, its back bonds free of anions, the anions apart and the film unpolarised. Then r²SCAN relaxed it for up to about eight steps at one k-point, with the channel's inner planes held, and lined up the two sides by the potentials at their atoms. The insulator's edges are medians over 6 cells of the glass alone, which PET-MAD quenched and r²SCAN relaxed. They are from PBE0 with 1/ε∞ of exact exchange, in one snapshot of PET-MAD's zero-point and 300 K vibrations. The channel's edges are HSE06's at r²SCAN's lattice, with the valence edge raised as spin–orbit coupling raises r²SCAN's. The code is our DFT code, but for the channel's lattice and spin–orbit shift and the glass's ε∞, which are VASP's.", "check_against_measurements": {"summary": "This method failed its check, against internal photoemission from one group on 12 channels and photoemission from seven groups on silicon. Between channels, a change in the insulator's conduction edge over the channel's valence edge was 0.68 eV off (root mean square), where 0.5 was allowed and predicting no change gives 0.70. A change of insulator was 0.69 eV off for electrons, against 0.64, and 0.87 for holes, against 0.92. Without silica, both were about twice as far off as predicting no change. Against internal photoemission, the conduction edges of insulators other than silica lay 0.5 eV too low on silicon, on average, and 0.5 eV too high on germanium. Barriers for holes were 0.7 eV too high on average, and Al₂O₃'s and HfO₂'s on silicon 0.9 to 2.3 eV too high. Nine of the alloy channels weren't compared, SiGe among them. The channel's gap, which the barrier for electrons subtracts, is unchecked, as are the density, the permittivity and the bonds.", "properties": {}}, "caveats": ["The potential feels no long-range field, and it sets where the ions near the interface end up, and so the interface's dipole. Melting eight pairs again in r²SCAN moved their mean barriers by up to 0.7 eV, and the standard errors leave that out.", "A stack has a gap if r²SCAN gives it over 0.3 eV at its one k-point. The others are averaged in, and the mean is unsound if they are the majority.", "By our own rule, a cell is partly crystallised if its cations' strongest Bragg peak is over half a perfect crystal's. Glassy ones have 0.15 to 0.4 of it, and some lie between.", "The hybrid's gaps of these glasses can miss those of real films by about 2 eV either way. Silica's is 9.9 eV against a measured 8.9 (Afanas'ev and Stesmans, 2000)."], "this_stack": {"electron_barrier_ev": 2.761, "hole_barrier_ev": 2.719, "r2scan_gap_at_one_k_point_ev": 1.251}, "mean_of_all_stacks": {"electron_barrier_ev": 2.578, "hole_barrier_ev": 2.902, "percent_with_a_gap": 90.0}, "partly_crystallised": false, "strongest_bragg_peak_of_the_cations": 0.179, "mean_atom_of_the_channel_faces": {"bonds_to_insulator_anions": 2.0, "bonds_to_insulator_cations": 0.0, "bonds_along_the_face": 0.0, "share_with_under_four_bonds": 0.0}, "largest_force_left_ev_angstrom": 0.431, "quench_ps": 14.1, "structure_from_learned_potential": {"lattice_angstrom": [[11.229, 0.0, 0.0], [0.0, 11.229, 0.0], [0.0, 0.0, 31.47]], "sites_fractional": [["Ge", 0.0349, 0.0106, 0.4477], ["Ge", 0.2424, 0.2302, 0.4508], ["Ge", 0.0167, 0.5054, 0.4401], ["Ge", 0.2319, 0.7376, 0.4498], ["Ge", 0.5277, 0.0129, 0.4355], ["Ge", 0.7287, 0.2338, 0.4531], ["Ge", 0.5294, 0.5248, 0.4382], ["Ge", 0.7512, 0.7419, 0.448], ["Ge", 0.3736, 0.1246, 0.4003], ["Ge", 0.3732, 0.6321, 0.4015], ["Ge", 0.8769, 0.1221, 0.4078], ["Ge", 0.8754, 0.6229, 0.3999], ["Si", 0.1398, 0.3698, 0.4016], ["Si", 0.1351, 0.8763, 0.4003], ["Si", 0.6386, 0.3741, 0.401], ["Si", 0.646, 0.8759, 0.3976], ["Si", 0.2523, 0.9996, 0.3565], ["Si", 0.2527, 0.4999, 0.3578], ["Si", 0.7605, 0.005, 0.357], ["Si", 0.7518, 0.4992, 0.3565], ["Ge", 0.0015, 0.2501, 0.3602], ["Ge", 0.0034, 0.7539, 0.3577], ["Ge", 0.5019, 0.2549, 0.3582], ["Ge", 0.5047, 0.7562, 0.3576], ["Ge", 0.1264, 0.1236, 0.3122], ["Ge", 0.3736, 0.3764, 0.3122], ["Ge", 0.1264, 0.6236, 0.3122], ["Ge", 0.3736, 0.8764, 0.3122], ["Ge", 0.6264, 0.1236, 0.3122], ["Ge", 0.8736, 0.3764, 0.3122], ["Ge", 0.6264, 0.6236, 0.3122], ["Ge", 0.8736, 0.8764, 0.3122], ["Ge", 0.0014, 0.9986, 0.2666], ["Ge", 0.2486, 0.2514, 0.2666], ["Ge", 0.0014, 0.4986, 0.2666], ["Ge", 0.2486, 0.7514, 0.2666], ["Ge", 0.5014, 0.9986, 0.2666], ["Ge", 0.7486, 0.2514, 0.2666], ["Ge", 0.5014, 0.4986, 0.2666], ["Ge", 0.7486, 0.7514, 0.2666], ["Ge", 0.3736, 0.1236, 0.222], ["Ge", 0.3736, 0.6236, 0.222], ["Ge", 0.8736, 0.1236, 0.222], ["Ge", 0.8736, 0.6236, 0.222], ["Si", 0.1264, 0.3764, 0.222], ["Si", 0.1264, 0.8764, 0.222], ["Si", 0.6264, 0.3764, 0.222], ["Si", 0.6264, 0.8764, 0.222], ["Si", 0.2486, 0.9986, 0.1784], ["Si", 0.2486, 0.4986, 0.1784], ["Si", 0.7486, 0.9986, 0.1784], ["Si", 0.7486, 0.4986, 0.1784], ["Ge", 0.0014, 0.2514, 0.1784], ["Ge", 0.0014, 0.7514, 0.1784], ["Ge", 0.5014, 0.2514, 0.1784], ["Ge", 0.5014, 0.7514, 0.1784], ["Ge", 0.1264, 0.1236, 0.1338], ["Ge", 0.3736, 0.3764, 0.1338], ["Ge", 0.1264, 0.6236, 0.1338], ["Ge", 0.3736, 0.8764, 0.1338], ["Ge", 0.6264, 0.1236, 0.1338], ["Ge", 0.8736, 0.3764, 0.1338], ["Ge", 0.6264, 0.6236, 0.1338], ["Ge", 0.8736, 0.8764, 0.1338], ["Ge", 0.9964, 0.003, 0.0854], ["Ge", 0.2522, 0.2529, 0.0872], ["Ge", 0.9946, 0.5023, 0.0884], ["Ge", 0.25, 0.7578, 0.0876], ["Ge", 0.5017, 0.9978, 0.0844], ["Ge", 0.754, 0.2505, 0.0862], ["Ge", 0.4982, 0.4994, 0.0878], ["Ge", 0.7469, 0.7599, 0.0854], ["Ge", 0.3781, 0.1294, 0.0395], ["Ge", 0.3756, 0.6311, 0.0438], ["Ge", 0.8748, 0.1278, 0.0358], ["Ge", 0.8714, 0.6293, 0.0423], ["Si", 0.1255, 0.3838, 0.0464], ["Si", 0.1333, 0.889, 0.0425], ["Si", 0.6338, 0.3845, 0.0449], ["Si", 0.6314, 0.8845, 0.0352], ["Si", 0.2289, 0.0324, 0.9961], ["Si", 0.2275, 0.5257, 0.0054], ["Si", 0.739, 0.0239, 0.9867], ["Si", 0.7296, 0.5233, 0.9997], ["Ge", 0.0258, 0.253, 0.9955], ["Ge", 0.0275, 0.7379, 0.0016], ["Ge", 0.5366, 0.2406, 0.9989], ["Ge", 0.5191, 0.7283, 0.9947], ["O", 0.9252, 0.855, 0.7442], ["O", 0.2986, 0.3587, 0.8128], ["O", 0.1344, 0.0063, 0.7034], ["O", 0.4781, 0.48, 0.4886], ["Al", 0.7685, 0.7831, 0.6658], ["Al", 0.9219, 0.8845, 0.9161], ["Al", 0.8897, 0.4955, 0.6955], ["O", 0.2814, 0.4879, 0.7343], ["O", 0.1349, 0.5874, 0.6363], ["O", 0.031, 0.5611, 0.7241], ["Sc", 0.2144, 0.8656, 0.5563], ["Sc", 0.3152, 0.1738, 0.8347], ["O", 0.4093, 0.6046, 0.8139], ["Sc", 0.6592, 0.8845, 0.8745], ["O", 0.9848, 0.3743, 0.675], ["O", 0.4762, 0.9101, 0.4724], ["O", 0.1325, 0.1333, 0.9765], ["O", 0.5365, 0.9994, 0.9022], ["Sc", 0.577, 0.5914, 0.5281], ["Sc", 0.386, 0.8953, 0.9085], ["O", 0.225, 0.2957, 0.6804], ["O", 0.0364, 0.9706, 0.8921], ["Sc", 0.9897, 0.6601, 0.6129], ["Sc", 0.3077, 0.5866, 0.6035], ["Sc", 0.6652, 0.194, 0.5617], ["O", 0.7691, 0.4372, 0.6629], ["O", 0.6318, 0.6177, 0.9818], ["Sc", 0.3004, 0.307, 0.7446], ["O", 0.8219, 0.7914, 0.8843], ["O", 0.132, 0.2585, 0.7524], ["O", 0.2558, 0.7737, 0.5023], ["O", 0.8171, 0.7813, 0.4968], ["O", 0.1523, 0.9679, 0.6062], ["O", 0.8044, 0.9642, 0.9453], ["O", 0.8422, 0.4736, 0.7493], ["Al", 0.7238, 0.0659, 0.6755], ["O", 0.2949, 0.269, 0.5009], ["O", 0.6359, 0.6333, 0.4636], ["O", 0.3829, 0.9092, 0.6802], ["O", 0.1356, 0.5809, 0.7987], ["O", 0.4571, 0.7571, 0.9446], ["O", 0.4954, 0.298, 0.9487], ["Sc", 0.3981, 0.641, 0.8778], ["Sc", 0.0308, 0.211, 0.8], ["Sc", 0.4824, 0.4164, 0.8279], ["O", 0.2793, 0.9962, 0.8652], ["O", 0.7119, 0.517, 0.5569], ["Sc", 0.7411, 0.8784, 0.766], ["O", 0.65, 0.4539, 0.8141], ["Sc", 0.6908, 0.5627, 0.7689], ["Sc", 0.383, 0.3011, 0.6461], ["O", 0.892, 0.9354, 0.5714], ["O", 0.8736, 0.5914, 0.8156], ["Sc", 0.0188, 0.7381, 0.7083], ["O", 0.8068, 0.309, 0.592], ["O", 0.4306, 0.6974, 0.7254], ["O", 0.0252, 0.9328, 0.4957], ["Sc", 0.7226, 0.9443, 0.5924], ["Sc", 0.1621, 0.0932, 0.9046], ["Al", 0.7967, 0.1732, 0.7498], ["O", 0.492, 0.2373, 0.8442], ["Sc", 0.2127, 0.864, 0.6554], ["Sc", 0.0765, 0.1977, 0.6939], ["O", 0.2933, 0.8151, 0.7964], ["O", 0.4605, 0.4757, 0.8861], ["O", 0.3043, 0.3226, 0.5891], ["O", 0.9688, 0.1579, 0.6425], ["Sc", 0.6406, 0.482, 0.6167], ["O", 0.6414, 0.1289, 0.9737], ["O", 0.2624, 0.7569, 0.8903], ["Sc", 0.341, 0.3785, 0.9176], ["Al", 0.9329, 0.8468, 0.5274], ["O", 0.6505, 0.7275, 0.7842], ["O", 0.3421, 0.988, 0.5466], ["O", 0.5027, 0.7897, 0.8622], ["O", 0.1268, 0.1297, 0.4644], ["O", 0.1371, 0.6231, 0.9809], ["Sc", 0.8512, 0.4159, 0.5435], ["O", 0.8703, 0.6575, 0.6743], ["O", 0.5655, 0.0593, 0.6851], ["O", 0.4749, 0.5196, 0.5743], ["O", 0.6109, 0.1301, 0.4603], ["O", 0.4845, 0.9203, 0.7572], ["O", 0.7595, 0.2785, 0.506], ["O", 0.0316, 0.8145, 0.6503], ["Sc", 0.0872, 0.5809, 0.5276], ["Sc", 0.3774, 0.4014, 0.5372], ["Sc", 0.1601, 0.8699, 0.8438], ["O", 0.7794, 0.2159, 0.6893], ["Sc", 0.1668, 0.4693, 0.6832], ["O", 0.6437, 0.0195, 0.5423], ["O", 0.9713, 0.4643, 0.492], ["Sc", 0.4994, 0.918, 0.5333], ["O", 0.7027, 0.103, 0.6181], ["Sc", 0.4819, 0.7733, 0.7996], ["O", 0.2924, 0.4507, 0.9695], ["O", 0.9526, 0.1192, 0.7408], ["Sc", 0.3486, 0.1625, 0.5635], ["O", 0.3511, 0.4983, 0.6586], ["O", 0.8141, 0.937, 0.6576], ["O", 0.3481, 0.1195, 0.7718], ["O", 0.0378, 0.7465, 0.5536], ["O", 0.1177, 0.9757, 0.789], ["Al", 0.865, 0.2886, 0.6455], ["O", 0.0026, 0.7821, 0.9483], ["O", 0.6992, 0.9469, 0.8212], ["O", 0.7307, 0.0331, 0.7356], ["O", 0.6486, 0.24, 0.7552], ["O", 0.8516, 0.229, 0.7992], ["Sc", 0.9825, 0.9869, 0.6243], ["O", 0.2782, 0.9782, 0.9521], ["Al", 0.9879, 0.5274, 0.7802], ["O", 0.6541, 0.8064, 0.7026], ["O", 0.2169, 0.5029, 0.8817], ["O", 0.117, 0.6217, 0.4609], ["O", 0.4523, 0.2653, 0.7119], ["Al", 0.8992, 0.4191, 0.9235], ["O", 0.5772, 0.5023, 0.7214], ["Sc", 0.516, 0.1739, 0.9024], ["O", 0.5018, 0.2454, 0.5499], ["O", 0.0451, 0.7387, 0.8606], ["O", 0.8019, 0.4524, 0.9649], ["Al", 0.5, 0.834, 0.7103], ["O", 0.9688, 0.5247, 0.5728], ["O", 0.2429, 0.5305, 0.5467], ["Al", 0.4661, 0.0096, 0.6465], ["O", 0.5584, 0.3477, 0.6403], ["O", 0.8207, 0.3486, 0.884], ["Sc", 0.2761, 0.9501, 0.7536], ["Al", 0.5646, 0.7511, 0.6086], ["O", 0.955, 0.558, 0.902], ["O", 0.3271, 0.2036, 0.9021], ["O", 0.0087, 0.3217, 0.9459], ["Al", 0.9056, 0.6672, 0.8635], ["O", 0.5424, 0.7497, 0.5527], ["O", 0.5368, 0.9051, 0.6133], ["Sc", 0.8181, 0.3844, 0.8268], ["Sc", 0.6265, 0.3369, 0.7008], ["Al", 0.0226, 0.9808, 0.7445], ["O", 0.389, 0.1258, 0.6247], ["Sc", 0.5261, 0.1146, 0.7459], ["Sc", 0.1196, 0.6462, 0.9091], ["O", 0.1381, 0.1893, 0.8506], ["O", 0.7232, 0.7576, 0.6129], ["O", 0.5355, 0.6367, 0.6449], ["O", 0.2868, 0.7664, 0.6043], ["Sc", 0.2679, 0.6496, 0.7627], ["Al", 0.4614, 0.5724, 0.6915], ["O", 0.1908, 0.7732, 0.7185], ["O", 0.0229, 0.3966, 0.8142], ["Al", 0.1732, 0.4521, 0.8297]]}, "structure_after_r2scan": {"lattice_angstrom": [[11.229, 0.0, 0.0], [0.0, 11.229, 0.0], [0.0, 0.0, 31.47]], "sites_fractional": [["Ge", 0.0395, 0.0074, 0.4513], ["Ge", 0.2453, 0.2274, 0.4518], ["Ge", 0.0196, 0.5059, 0.4406], ["Ge", 0.2348, 0.7332, 0.4516], ["Ge", 0.5276, 0.0109, 0.4343], ["Ge", 0.7302, 0.2203, 0.451], ["Ge", 0.523, 0.5178, 0.4404], ["Ge", 0.7428, 0.7342, 0.4429], ["Ge", 0.3741, 0.1241, 0.4002], ["Ge", 0.3724, 0.6275, 0.4024], ["Ge", 0.881, 0.1141, 0.408], ["Ge", 0.8765, 0.6182, 0.3991], ["Si", 0.1403, 0.3683, 0.403], ["Si", 0.1367, 0.8736, 0.4029], ["Si", 0.6355, 0.3699, 0.403], ["Si", 0.6433, 0.8755, 0.396], ["Si", 0.2513, 0.9982, 0.3568], ["Si", 0.2517, 0.4985, 0.3576], ["Si", 0.7609, 0.0031, 0.3562], ["Si", 0.7494, 0.495, 0.3566], ["Ge", 0.0022, 0.2489, 0.3603], ["Ge", 0.0041, 0.7543, 0.3579], ["Ge", 0.5017, 0.2542, 0.3576], ["Ge", 0.5023, 0.7533, 0.3572], ["Ge", 0.1264, 0.1236, 0.3122], ["Ge", 0.3736, 0.3764, 0.3122], ["Ge", 0.1264, 0.6236, 0.3122], ["Ge", 0.3736, 0.8764, 0.3122], ["Ge", 0.6264, 0.1236, 0.3122], ["Ge", 0.8736, 0.3764, 0.3122], ["Ge", 0.6264, 0.6236, 0.3122], ["Ge", 0.8736, 0.8764, 0.3122], ["Ge", 0.0014, 0.9986, 0.2666], ["Ge", 0.2486, 0.2514, 0.2666], ["Ge", 0.0014, 0.4986, 0.2666], ["Ge", 0.2486, 0.7514, 0.2666], ["Ge", 0.5014, 0.9986, 0.2666], ["Ge", 0.7486, 0.2514, 0.2666], ["Ge", 0.5014, 0.4986, 0.2666], ["Ge", 0.7486, 0.7514, 0.2666], ["Ge", 0.3736, 0.1236, 0.222], ["Ge", 0.3736, 0.6236, 0.222], ["Ge", 0.8736, 0.1236, 0.222], ["Ge", 0.8736, 0.6236, 0.222], ["Si", 0.1264, 0.3764, 0.222], ["Si", 0.1264, 0.8764, 0.222], ["Si", 0.6264, 0.3764, 0.222], ["Si", 0.6264, 0.8764, 0.222], ["Si", 0.2486, 0.9986, 0.1784], ["Si", 0.2486, 0.4986, 0.1784], ["Si", 0.7486, 0.9986, 0.1784], ["Si", 0.7486, 0.4986, 0.1784], ["Ge", 0.0014, 0.2514, 0.1784], ["Ge", 0.0014, 0.7514, 0.1784], ["Ge", 0.5014, 0.2514, 0.1784], ["Ge", 0.5014, 0.7514, 0.1784], ["Ge", 0.1264, 0.1236, 0.1338], ["Ge", 0.3736, 0.3764, 0.1338], ["Ge", 0.1264, 0.6236, 0.1338], ["Ge", 0.3736, 0.8764, 0.1338], ["Ge", 0.6264, 0.1236, 0.1338], ["Ge", 0.8736, 0.3764, 0.1338], ["Ge", 0.6264, 0.6236, 0.1338], ["Ge", 0.8736, 0.8764, 0.1338], ["Ge", 0.9954, 0.0022, 0.0862], ["Ge", 0.2521, 0.2504, 0.0873], ["Ge", 0.9964, 0.4992, 0.0886], ["Ge", 0.2486, 0.7564, 0.0881], ["Ge", 0.4999, 0.9964, 0.0856], ["Ge", 0.7511, 0.2501, 0.0866], ["Ge", 0.4963, 0.4977, 0.0884], ["Ge", 0.7486, 0.7555, 0.087], ["Ge", 0.3708, 0.1205, 0.0392], ["Ge", 0.3713, 0.6268, 0.0443], ["Ge", 0.8689, 0.1234, 0.0368], ["Ge", 0.8664, 0.6201, 0.043], ["Si", 0.1246, 0.3782, 0.0456], ["Si", 0.1255, 0.8821, 0.0425], ["Si", 0.6239, 0.3765, 0.0444], ["Si", 0.6294, 0.8783, 0.039], ["Si", 0.2184, 0.0234, 0.9961], ["Si", 0.2239, 0.5224, 0.005], ["Si", 0.7311, 0.0132, 0.9906], ["Si", 0.7204, 0.5162, 0.0009], ["Ge", 0.0179, 0.2465, 0.9967], ["Ge", 0.0169, 0.7309, 0.0023], ["Ge", 0.5269, 0.2285, 0.9982], ["Ge", 0.5174, 0.7285, 0.9988], ["O", 0.8927, 0.8254, 0.7413], ["O", 0.2657, 0.3312, 0.8097], ["O", 0.0991, 0.9857, 0.7023], ["O", 0.4755, 0.4873, 0.493], ["Al", 0.731, 0.7465, 0.6634], ["Al", 0.8989, 0.866, 0.9173], ["Al", 0.8557, 0.4713, 0.6931], ["O", 0.2621, 0.4687, 0.7301], ["O", 0.1057, 0.584, 0.6412], ["O", 0.0019, 0.5351, 0.7237], ["Sc", 0.1727, 0.8756, 0.5523], ["Sc", 0.2836, 0.1451, 0.8323], ["O", 0.3751, 0.5752, 0.8111], ["Sc", 0.6246, 0.8542, 0.8713], ["O", 0.9522, 0.3527, 0.6731], ["O", 0.4567, 0.9016, 0.4644], ["O", 0.1214, 0.125, 0.9777], ["O", 0.5124, 0.9776, 0.8983], ["Sc", 0.5898, 0.592, 0.5284], ["Sc", 0.3635, 0.8687, 0.909], ["O", 0.1878, 0.2683, 0.6789], ["O", 0.0131, 0.9503, 0.8926], ["Sc", 0.9613, 0.6439, 0.6113], ["Sc", 0.2766, 0.5957, 0.6112], ["Sc", 0.6624, 0.1584, 0.5534], ["O", 0.7352, 0.4068, 0.6607], ["O", 0.6269, 0.6162, 0.9842], ["Sc", 0.2658, 0.2762, 0.7431], ["O", 0.7984, 0.7756, 0.8845], ["O", 0.0956, 0.2341, 0.751], ["O", 0.2687, 0.7759, 0.5038], ["O", 0.8044, 0.7725, 0.4921], ["O", 0.1, 0.9608, 0.6027], ["O", 0.7964, 0.9498, 0.9505], ["O", 0.8087, 0.4559, 0.7473], ["Al", 0.6917, 0.0367, 0.6709], ["O", 0.3142, 0.2687, 0.4996], ["O", 0.6286, 0.631, 0.4619], ["O", 0.3393, 0.8916, 0.6796], ["O", 0.105, 0.5501, 0.7985], ["O", 0.4548, 0.7683, 0.9505], ["O", 0.4729, 0.2726, 0.9478], ["Sc", 0.3625, 0.6105, 0.872], ["Sc", 0.9941, 0.1839, 0.7989], ["Sc", 0.4515, 0.3863, 0.8247], ["O", 0.2534, 0.9756, 0.8651], ["O", 0.7161, 0.4895, 0.5492], ["Sc", 0.7013, 0.8436, 0.7595], ["O", 0.6186, 0.4256, 0.8115], ["Sc", 0.6485, 0.5313, 0.7636], ["Sc", 0.3474, 0.2708, 0.6447], ["O", 0.8451, 0.9038, 0.5672], ["O", 0.8491, 0.5652, 0.8174], ["Sc", 0.9919, 0.7114, 0.7052], ["O", 0.7787, 0.2874, 0.5908], ["O", 0.3927, 0.667, 0.7317], ["O", 0.0217, 0.9258, 0.5004], ["Sc", 0.6675, 0.9036, 0.5867], ["Sc", 0.1384, 0.0736, 0.9043], ["Al", 0.7591, 0.1438, 0.7484], ["O", 0.4594, 0.2098, 0.8417], ["Sc", 0.1694, 0.8641, 0.6508], ["Sc", 0.0415, 0.1674, 0.6933], ["O", 0.2651, 0.7924, 0.7975], ["O", 0.4322, 0.4481, 0.8827], ["O", 0.3005, 0.2985, 0.5836], ["O", 0.9319, 0.1336, 0.6423], ["Sc", 0.6284, 0.4059, 0.6035], ["O", 0.6307, 0.1136, 0.977], ["O", 0.24, 0.7322, 0.8932], ["Sc", 0.3159, 0.36, 0.9174], ["Al", 0.9142, 0.8315, 0.5248], ["O", 0.6203, 0.6916, 0.7833], ["O", 0.3063, 0.9897, 0.542], ["O", 0.4711, 0.758, 0.8617], ["O", 0.1297, 0.1277, 0.4686], ["O", 0.1261, 0.6165, 0.9832], ["Sc", 0.8534, 0.3904, 0.5411], ["O", 0.8442, 0.6286, 0.6708], ["O", 0.5352, 0.0431, 0.6798], ["O", 0.4915, 0.5291, 0.5803], ["O", 0.6131, 0.1185, 0.4643], ["O", 0.4542, 0.8851, 0.7494], ["O", 0.7732, 0.2505, 0.5044], ["O", 0.9955, 0.7991, 0.648], ["Sc", 0.0814, 0.5659, 0.5298], ["Sc", 0.376, 0.4069, 0.5416], ["Sc", 0.1325, 0.8527, 0.8429], ["O", 0.745, 0.1871, 0.6873], ["Sc", 0.1318, 0.4432, 0.6816], ["O", 0.5778, 0.9988, 0.5424], ["O", 0.9719, 0.4556, 0.4916], ["Sc", 0.4392, 0.8839, 0.5242], ["O", 0.6911, 0.0675, 0.6118], ["Sc", 0.4562, 0.7522, 0.7957], ["O", 0.2884, 0.46, 0.9659], ["O", 0.9166, 0.0896, 0.7411], ["Sc", 0.3684, 0.1527, 0.5578], ["O", 0.3114, 0.4654, 0.6545], ["O", 0.7722, 0.8994, 0.6549], ["O", 0.3153, 0.0886, 0.7698], ["O", 0.0146, 0.729, 0.5513], ["O", 0.085, 0.9479, 0.788], ["Al", 0.8321, 0.2641, 0.6456], ["O", 0.9833, 0.7637, 0.9486], ["O", 0.6434, 0.9069, 0.815], ["O", 0.696, 0.003, 0.7321], ["O", 0.6101, 0.2071, 0.7531], ["O", 0.8144, 0.2079, 0.7971], ["Sc", 0.9274, 0.9653, 0.6205], ["O", 0.2606, 0.9671, 0.9515], ["Al", 0.956, 0.5031, 0.7797], ["O", 0.6211, 0.7639, 0.7021], ["O", 0.1895, 0.4775, 0.8804], ["O", 0.1181, 0.6203, 0.4649], ["O", 0.4131, 0.2344, 0.71], ["Al", 0.8786, 0.4025, 0.9237], ["O", 0.53, 0.4699, 0.7196], ["Sc", 0.482, 0.1497, 0.9], ["O", 0.5237, 0.2624, 0.5542], ["O", 0.0227, 0.7178, 0.8607], ["O", 0.7854, 0.4406, 0.9657], ["Al", 0.4578, 0.7822, 0.6998], ["O", 0.9661, 0.5002, 0.5739], ["O", 0.2397, 0.5284, 0.5536], ["Al", 0.4314, 0.9821, 0.6452], ["O", 0.5199, 0.3204, 0.6405], ["O", 0.7989, 0.331, 0.8847], ["Sc", 0.2479, 0.916, 0.7496], ["Al", 0.5213, 0.7082, 0.6077], ["O", 0.9324, 0.5412, 0.9028], ["O", 0.2969, 0.1866, 0.9004], ["O", 0.993, 0.3112, 0.9468], ["Al", 0.8821, 0.6479, 0.8636], ["O", 0.531, 0.7476, 0.5513], ["O", 0.5081, 0.8684, 0.6192], ["Sc", 0.7875, 0.3646, 0.8269], ["Sc", 0.5871, 0.3064, 0.6986], ["Al", 0.9894, 0.9519, 0.7438], ["O", 0.3647, 0.0995, 0.6197], ["Sc", 0.4925, 0.0783, 0.7419], ["Sc", 0.0961, 0.6269, 0.91], ["O", 0.1073, 0.1639, 0.8487], ["O", 0.6793, 0.7064, 0.6132], ["O", 0.4394, 0.6604, 0.6538], ["O", 0.2437, 0.7714, 0.6006], ["Sc", 0.2342, 0.6284, 0.765], ["Al", 0.3971, 0.5341, 0.6978], ["O", 0.1565, 0.7559, 0.7208], ["O", 0.9898, 0.3687, 0.813], ["Al", 0.1405, 0.4215, 0.8294]]}, "definitions": "The barrier for holes is the channel's valence edge less the insulator's, and that for electrons is the insulator's conduction edge less the channel's. By our own rule, the glass's valence edge passes over one filled level for every 20 anions, which in oxides usually puts it 0.2 to 0.7 eV under the highest, and with nitrogen can put it further. Its conduction edge passes over up to as many empty levels that are spread over fewer than ten atoms.", "run_times": ["r²SCAN and HSE06 on the channel's crystal in our DFT code (8 atoms): 227 s on 16 vCPUs (AMD EPYC).", "melt, quench and vibrations of the glass with PET-MAD, 6 runs (110 atoms): 3,512 to 3,776 s each on 4 vCPUs (AMD EPYC).", "r²SCAN relaxation of the glass in our DFT code, 6 runs (110 atoms): 151 to 468 s each on 16 vCPUs (AMD EPYC).", "levels of the glass in our DFT code, once with HSE06 and twice with dielectric-dependent PBE0, 6 runs (110 atoms): 297 to 659 s each on 16 vCPUs (AMD EPYC, Intel Xeon).", "melt and quench of the insulator on the channel with PET-MAD, 10 runs (239 atoms): 476 to 1,317 s each on 16 vCPUs (AMD EPYC, Intel Xeon).", "r²SCAN relaxation of the stack in our DFT code, 10 runs (239 atoms): 188 to 323 s each on 16 vCPUs (AMD EPYC, Intel Xeon)."]}